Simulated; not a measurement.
{"formula": "HgCoPu2O8", "space_group": "Cmmm", "property": "magnetic ground state among collinear orders", "method": {"name": "r²SCAN+U (U = 2.3 eV on Co)", "program": "dft", "known_error": "On oxides and halides with a U in our tests, it told rightly whether a magnet has a net moment or is an antiferromagnet in 158 of 184, missed measured ordered moments by 0.3 μB on average, and gave an order to 10 of 11 that really have none."}, "notes": ["The moments are spins alone, and a site's is that within a sphere whose radius is about 0.4 of its atom's shortest bond.", "A label such as O1 counts that element's sites, in the structure's order.", "The values with spin–orbit coupling rest on a further run, with no atom moved and the spins started along c. All the others leave it out. A small change in an actinide's spin doesn't show that the coupling matters little.", "A partly filled 5f shell has several states in r²SCAN, and a calculation can end in one that is up to 0.1 eV per atom above the lowest, with another gap and another ranking of the magnetic orders.", "The moments on plutonium are the spins alone, without the orbital moment, which opposes the spin and is usually as large or larger. The real moments on plutonium, and their order, may be quite different, or they may vanish.", "r²SCAN puts the filled 5f levels of plutonium too high and the empty ones too low, so the real gap may be much wider than r²SCAN's, as it was by 1.5 to 2 eV in our tests of three dioxides."], "caution": "Some of these results are doubtful; see the notes after them.", "structure": {"cell": {"a": 6.581, "b": 6.767, "c": 7.212}, "sites": [["Hg", "2a", 0, 0, 0], ["Co", "2d", 0, 0, 0.5], ["Pu", "4l", 0, 0.5, 0.2605], ["O", "4g", 0.3105, 0, 0], ["O", "4h", 0.2968, 0, 0.5], ["O", "8n", 0, 0.2257, 0.2766]], "relaxed_in": "r²SCAN+U (U = 2.3 eV on Co)", "starting_structure": "a calculated one from the Alexandria database"}, "values": {"magnetic_order": "antiferromagnetic", "kind_of_order_is_decided_in_this_method": true, "net_moment_μB_per_formula_unit": 0.0, "site_moments_μB": {"Co": [2.53, -2.53], "Pu": [1.91, -1.91], "O1": [0.05, -0.05], "O2": [0.1, -0.1], "O3": [0.11, -0.11]}, "with_spin_orbit": {"sizes_of_spin_moments_μB": {"Co": 2.53, "Pu": 1.75}}, "without_it_on_the_same_k_points": {"sizes_of_spin_moments_μB": {"Co": 2.53, "Pu": 1.91}}, "list_of_orders": [{"order": "the ground state's order (spins opposed in none of the Pu–Pu pairs at 3.45 Å, all of the Co–Pu pairs at 3.72 Å, none of the Pu–Pu pairs at 3.75 Å, none of the Co–Pu pairs at 3.80 Å and all of the Co–Co pairs at 4.69 Å)", "energy_meV_per_magnetic_atom": -8.0}, {"order": "parallel spins", "energy_meV_per_magnetic_atom": 0}, {"order": "spins opposed in none of the Pu–Pu pairs at 3.45 Å, all of the Co–Pu pairs at 3.72 Å, all of the Pu–Pu pairs at 3.75 Å, none of the Co–Pu pairs at 3.80 Å and all of the Co–Co pairs at 4.69 Å", "energy_meV_per_magnetic_atom": 2.9}, {"order": "Co opposed to Pu (spins opposed in none of the Pu–Pu pairs at 3.45 Å, all of the Co–Pu pairs at 3.72 Å, none of the Pu–Pu pairs at 3.75 Å, all of the Co–Pu pairs at 3.80 Å and none of the Co–Co pairs at 4.69 Å)", "energy_meV_per_magnetic_atom": 21}, {"order": "spins opposed in all of the Pu–Pu pairs at 3.45 Å, half of the Co–Pu pairs at 3.72 Å, none of the Pu–Pu pairs at 3.75 Å, half of the Co–Pu pairs at 3.80 Å and none of the Co–Co pairs at 4.69 Å", "energy_meV_per_magnetic_atom": 29}]}, "ground_state": {"method": "r²SCAN+U", "program": "dft", "energy_above_hull_meV_per_atom": 63}, "notes_on_the_results": {"notes": ["By their coarse meshes of k-points, the list's energies can be several meV off.", "Spins are parallel out to 3.45 Å, and opposed in all of the Co–Pu pairs at 3.72 Å and in none of the Pu–Pu pairs at 3.76 Å. The spins form alternating (100) layers, 3.3 Å apart.", "This is the lowest state found from 18 collinear starts. The list's distances and energies, per Co or Pu atom, are from rougher runs with fewer k-points, on the structure relaxed from parallel spins. With the two compared states relaxed and with the full k-points, this state lies 8.5 meV per Co or Pu atom below parallel spins. The list leaves out further states, from +9.7 up.", "In its magnetic order, a distortion strains the crystal by up to 0.9% and shifts atoms by up to 0.08 Å, which is averaged out in the structure that is given.", "The electrons with a U may settle in several states, and this is the lowest that a search found in this cell. A run that starts from free atoms' orbitals, with high parallel spins, ends instead in a metal. That lies 7 meV per atom above the lowest state that a search of the orbitals finds, with both on a starting guess that a learned potential had relaxed and DFT hadn't."]}}